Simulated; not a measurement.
{"material": "amorphous Nb₆₂Bi₃₈ oxide", "nominal_atomic_percent": {"Bi": 12.18, "Nb": 19.87, "O": 67.95}, "how_its_cells_were_made": "The learned potential PET-MAD-S 1.6 cooled 6 melts of about 100 atoms (starting temperature 3600 to 4000 K) at 80 to 87 K/ps, with its pressure corrected to DFT's, to 45% of their starting temperature, and then to 300 K in a few ps. VASP, in r²SCAN+rVV10 without spin, then relaxed each glass's atoms and volume at 0 K. Springs kept the hot anions from pairing. So fast a quench leaves more disorder than a real glass has, and the composition may really crystallise or unmix.", "cell": "Number 5 of 6. One cell's values scatter about the glass's.", "atoms_in_the_cell": {"Bi": 13, "Nb": 19, "O": 67}, "structure": {"method": "A learned potential's quench, last relaxed in r²SCAN+rVV10 by our DFT code.", "cubic_cell_side_angstrom": 11.349, "positions_angstrom": {"Bi": [[5.48, 9.8, 10.15], [11.13, 5.93, 4.94], [9.65, 9.17, 2.57], [1.59, 0.5, 7.08], [8.95, 3.99, 6.96], [7.21, 6.09, 4.07], [4.52, 3.56, 7.94], [2.37, 8.05, 8.0], [10.71, 6.67, 8.96], [2.61, 4.71, 2.75], [3.69, 1.2, 0.94], [9.38, 2.33, 2.36], [3.84, 8.93, 2.1]], "Nb": [[10.49, 9.08, 6.44], [3.91, 6.35, 5.38], [0.88, 7.25, 0.7], [3.96, 6.67, 10.87], [1.64, 10.51, 10.48], [1.35, 1.82, 3.55], [9.24, 9.92, 9.99], [10.38, 1.71, 9.87], [5.17, 0.37, 7.04], [7.55, 1.76, 10.9], [5.13, 2.85, 4.44], [6.95, 5.86, 9.01], [8.71, 0.63, 5.62], [1.42, 4.02, 11.01], [1.28, 4.03, 7.84], [6.0, 4.01, 1.07], [6.47, 10.61, 3.57], [6.47, 8.58, 6.65], [8.96, 5.85, 0.92]], "O": [[5.69, 9.98, 7.85], [6.22, 3.25, 10.65], [9.26, 1.3, 0.5], [11.16, 11.15, 9.97], [10.06, 11.03, 6.51], [10.41, 6.66, 11.25], [4.76, 1.14, 8.6], [11.23, 2.2, 8.31], [6.34, 0.39, 10.91], [9.27, 2.32, 5.37], [1.03, 8.59, 10.68], [9.15, 7.05, 2.35], [4.41, 4.67, 5.97], [6.53, 4.07, 4.35], [7.43, 9.15, 2.97], [8.93, 5.8, 8.36], [0.96, 1.05, 5.15], [3.01, 10.15, 0.56], [9.69, 4.26, 1.32], [8.2, 8.93, 6.35], [2.23, 6.04, 10.46], [4.63, 6.44, 3.7], [7.27, 2.43, 1.37], [0.91, 9.6, 6.65], [6.67, 7.55, 8.3], [3.83, 7.94, 6.51], [3.24, 2.95, 4.13], [8.34, 0.08, 3.84], [0.95, 5.31, 1.14], [2.49, 3.54, 9.58], [9.96, 8.91, 8.51], [2.45, 2.71, 7.14], [7.51, 9.28, 10.12], [6.75, 4.46, 7.79], [10.3, 8.64, 4.67], [0.18, 4.64, 9.39], [4.57, 5.21, 0.67], [0.84, 3.69, 3.51], [0.35, 8.11, 2.18], [11.04, 7.17, 6.71], [0.06, 2.69, 11.12], [2.12, 0.91, 10.81], [11.24, 1.24, 2.56], [2.46, 3.15, 1.05], [5.23, 2.27, 6.31], [7.2, 0.6, 6.65], [2.28, 5.52, 7.58], [8.91, 5.38, 5.32], [5.03, 8.1, 0.5], [2.76, 7.25, 1.2], [6.08, 6.97, 5.77], [8.81, 2.8, 9.69], [2.5, 10.21, 8.89], [9.78, 9.4, 0.28], [8.71, 0.38, 9.61], [7.22, 5.2, 1.86], [3.53, 11.34, 6.28], [2.64, 0.73, 2.66], [5.78, 9.87, 5.15], [3.95, 7.98, 9.45], [11.22, 4.44, 6.53], [4.93, 3.16, 2.31], [2.13, 6.11, 4.78], [5.88, 1.2, 4.02], [5.28, 10.66, 2.15], [5.14, 5.68, 9.59], [7.74, 5.91, 10.77]]}}, "density": {"method": "The volume that VASP's r²SCAN+rVV10 gave after the learned potential's quench.", "known_error": "It was 4% from the measured density (root mean square) in 45 oxide glasses and dense films.", "g_per_cm3": 6.31}, "thermal_conductivity": {"method": "Calculated by the harmonic theory of Allen and Feldman, in r²SCAN+rVV10 without spin, by our plane-wave PAW DFT code. That relaxed the cell's atoms again at its volume, to 0.003 eV/Å, and found its force constants by perturbation theory, at 500 eV and Γ. They were interpolated to 4×4×4 wavevectors, with the long-ranged forces of the Born charges. A mode's diffusivity sums its couplings to the others by the heat flux, and we gave that sum's delta function a Gaussian's standard deviation of 0.97 meV, which is four spacings of the lower half of the modes. The modes have Bose–Einstein statistics, and the structure is frozen at every temperature. Anharmonicity, the long free paths of sound waves, any electrons' heat and a film's interfaces are left out.", "known_error": "It usually reads low, and it failed its check on films. For about 55 bulk oxide glasses at room temperature, it gave a median 0.8 of the measured value, and 0.65 to 1.1 for eight in ten. About a quarter of those were measured as diffusivities, which we multiplied by our own heat capacities. For 19 oxide and nitride films the median was 0.8 too, but that range was 0.5 to 1.6, and it predicted the changes between one laboratory's films no better than assuming none. In–Zn and In–Ga–Zn oxides read 0.45 to 0.75, and no oxide of Hf or Zr could be checked. Other temperatures are nearly unchecked, and the cold values can be much lower still, as Si₃N₄'s was at 100 K.", "cautions": ["Some of these results are doubtful; see the notes after them."], "at_300_k_w_per_m_k": 0.67, "along_x_y_and_z_at_300_k_w_per_m_k": [0.686, 0.718, 0.606], "by_temperature_w_per_m_k": {"100 K": 0.36, "150 K": 0.479, "200 K": 0.564, "250 K": 0.625, "300 K": 0.67, "400 K": 0.728, "500 K": 0.761, "600 K": 0.781}, "notes_on_the_results": {"cautions": ["In this cell, some interpolated modes away from Γ are imaginary, and are left out."]}}, "dielectric_response": {"method": "Perturbation theory in r²SCAN+rVV10 by our DFT code, on a shifted 2×2×2 mesh, with the ions' part from the harmonic modes at Γ. One soft mode can dominate that part in a cell.", "known_error": "These weren't themselves checked against measurements. In 356 oxide cells both constants were a median 2% above those of a method in VASP, whose static constant erred by about 25% against measured oxides. That one was 1.6 to 1.8 times too high for five of nine films with much La or Zr, and only 0.4 to 0.6 of the four highest measured constants, those of Nb₂O₅, SrTa₂O₆, LaLuO₃ and a bismuth borate.", "electronic_dielectric_constant": 4.97, "static_dielectric_constant": 37.9, "mean_born_charges_e": {"Bi": 4.7, "Nb": 5.94, "O": -2.6}}, "run_times": ["r²SCAN+rVV10 relaxation, perturbation theory with a field and Allen–Feldman sums in our DFT code (99 atoms): 801 s on 16 vCPUs (AMD EPYC)."]}